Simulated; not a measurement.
{"formula": "YSc5As6", "space_group": "C2/m", "property": "electric field gradients and quadrupole couplings", "method": {"name": "r²SCAN", "program": "dft", "known_error": "In our tests on 74 crystals, 83 quadrupole couplings of various elements lay typically 10% from the measured ones, and within 25% four times in five, though small ones can be far off."}, "notes": ["The gradients are for atoms at rest. Vzz is the tensor's principal value of largest size. A coupling is the size of eQVzz/h, for the isotope's tabulated quadrupole moment Q (Stone, IAEA, INDC(NDS)-0833, 2021). A site's number counts its element's sites in the structure's order."], "caution": "Some of these results are doubtful; see the notes after them.", "structure": {"cell": {"a": 6.785, "b": 11.75, "c": 6.78, "beta": 109.51}, "sites": [["Y", "2a", 0, 0, 0], ["Sc", "2d", 0, 0.5, 0.5], ["Sc", "4g", 0, 0.3328, 0], ["Sc", "4h", 0, 0.1647, 0.5], ["As", "4i", 0.2571, 0, 0.7456], ["As", "8j", 0.2438, 0.3291, 0.7444]], "relaxed_in": "r²SCAN", "starting_structure": "a calculated one from the Alexandria database"}, "values": {"sites": {"Y": {"Vzz_1e21_V_per_m2": 0.08, "asymmetry": 0.21}, "Sc1": {"Vzz_1e21_V_per_m2": -1.09, "asymmetry": 0.11, "isotope": "45Sc", "quadrupole_coupling_size_MHz": 5.82, "highest_NQR_line_MHz": 1.24}, "Sc2": {"Vzz_1e21_V_per_m2": 0.06, "asymmetry": 0.15, "isotope": "45Sc", "quadrupole_coupling_size_MHz": 0.311, "highest_NQR_line_MHz": 0.066}, "Sc3": {"Vzz_1e21_V_per_m2": 0.58, "asymmetry": 0.02, "isotope": "45Sc", "quadrupole_coupling_size_MHz": 3.08, "highest_NQR_line_MHz": 0.66}, "As1": {"Vzz_1e21_V_per_m2": -2.29, "asymmetry": 0.08, "Vzz_axis": "along its bonds to Sc and Y", "isotope": "75As", "quadrupole_coupling_size_MHz": 17.2, "highest_NQR_line_MHz": 8.62}, "As2": {"Vzz_1e21_V_per_m2": -2.26, "asymmetry": 0.1, "Vzz_axis": "along its bonds to Sc and Y", "isotope": "75As", "quadrupole_coupling_size_MHz": 17.0, "highest_NQR_line_MHz": 8.53}}}, "ground_state": {"method": "r²SCAN", "program": "dft", "energy_above_hull_meV_per_atom": 15, "magnetic_order": "none"}, "notes_on_the_results": {"notes": ["By Löwdin's projections, As1's p orbital along the axis of Vzz holds 1.39 electrons, and the two across it 1.38 each on average; As2's p orbital along the axis of Vzz holds 1.39 electrons, and the two across it 1.38 each on average. These counts move charge from anions to cations, so they compare only between sites with like neighbours, and to about 0.03 electron. In our tests an imbalance of under 0.2 electron followed the gradient poorly.", "At Y, Sc1, Sc2 and Sc3, a coarser mesh of k-points may change the gradient by up to a quarter, or by 0.04 × 10²¹ V/m² where it is small."]}, "run_times": {"this_property": ["r²SCAN single point with electric field gradients, 2 runs (12 atoms): 11 s (360 k-points) and 18 s (720 k-points) on 16 vCPUs (AMD EPYC).", "r²SCAN single point (12 atoms, 360 k-points): 20 s on 16 vCPUs (AMD EPYC).", "Together these used 13 vCPU-minutes."]}}